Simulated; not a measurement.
{"formula": "La2AgO2", "space_group": "I4/mmm", "property": "plasma frequency and Fermi velocity", "method": {"name": "r²SCAN", "program": "The DFT code and BoltzTraP2 26.3.1", "known_error": "In our tests on 28 metals, its plasma frequencies missed the measured ones by 13% in the median and were mostly too high, most of all in the magnets Fe and FeSn, at 1.7 and 2.6 times the measured."}, "notes": ["BoltzTraP2 interpolated the bands from 525 irreducible k-points. The sums over the Fermi surface are at 300 K, without spin–orbit coupling. The plasma frequency is Drude's, unscreened. All electrons are taken to have one mean free path λ, which isn't calculated. Correlations that make electrons heavier are left out."], "values": {"plasma_frequency_eV": 3.06, "rms_fermi_velocity_1e5_m_per_s": 5.13, "resistivity_times_mean_free_path_1e-16_ohm_m2": 27.2, "lowest_plasma_frequency_eV": 0.54, "highest_plasma_frequency_eV": 3.73, "resistivity_times_mean_free_path_along_best_axis_1e-16_ohm_m2": 18.3, "resistivity_times_mean_free_path_along_worst_axis_1e-16_ohm_m2": 935}, "structure": {"cell": {"a": 4.131, "c": 12.884}, "sites": [["Ag", "2a", 0, 0, 0], ["La", "4e", 0, 0, 0.3423], ["O", "4d", 0, 0.5, 0.25]], "relaxed_in": "r²SCAN", "starting_structure": "a calculated one from the Alexandria database"}, "ground_state": {"method": "r²SCAN", "program": "dft", "energy_above_hull_meV_per_atom": 0, "magnetic_order": "none"}, "notes_on_the_results": {"notes": ["The plasma frequency is 3.73 eV in the ab plane and 0.54 along c, with a root mean square of 3.06. On their own k-mesh, these sums have 0.30 states per eV and atom at the Fermi level.", "The resistivity times λ is 18.3 × 10⁻¹⁶ Ω m² in the ab plane and 935 along c, with a harmonic mean of 27.2."]}, "run_times": {"this_property": ["r²SCAN single point with band energies, 4 runs (5 atoms, 400 k-points): from 10 s (bands at 87 k-points) to 18 s (bands at 320 k-points) on 4 vCPUs (AMD EPYC), summing to 57 s.", "r²SCAN single point with band energies (5 atoms, 400 k-points, bands at 525 k-points): 7 s on 16 vCPUs (AMD EPYC).", "BoltzTraP2, band interpolation and Boltzmann transport, 3 runs (5 atoms, 3 bands): from 5 s (87 irreducible k-points) to 6 s (525 irreducible k-points) on 4 vCPUs (AMD EPYC), summing to 16 s.", "Together these used 6.7 vCPU-minutes."]}}